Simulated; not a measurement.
{"formula": "Li2ZrI6", "space_group": "R-3", "property": "refractive index and optical absorption", "method": {"name": "r²SCAN with spin–orbit coupling, by independent particles, with the shift that would give HSE06's gap without the coupling, and without excitons, local fields or phonons", "program": "dft", "known_error": "In our tests it missed 15 measured gaps of compounds of Tl, Pb or Bi by 0.4 eV on average, mostly too low, and eight refractive indices were 4% too high."}, "notes": ["Each transition is smeared by 0.1 eV, which limits how well an onset is placed.", "Local fields would lower the index and the absorption most for light polarised perpendicular to its layers. In our tests on four layered semiconductors, that index less the one within the layers was 0.2 to 0.6 too high, so a large birefringence may be half the real one, and a small one many times too small or of the wrong sign.", "The onsets share the error of HSE06's gap. In our tests on 150 semiconductors to which it gave 1 to 4 eV, HSE06 missed the measured gap by 0.3 eV on average, and was up to about 1 eV too narrow in ionic ones.", "The remaining notes are on the crystal's structure and ground state.", "The gap of a halide in r²SCAN+rVV10 is typically 25 to 35% too narrow, by our tests.", "With spin–orbit coupling a gap in r²SCAN+rVV10 is usually too narrow, so it needn't be nearer the real one than the gap without."], "values": {"refractive_index_at_long_wavelengths": 2.28, "electronic_permittivity": 5.18, "refractive_index_at_589_nm": 2.55, "birefringence_at_long_wavelengths": 0.015, "birefringence_at_589_nm": 0.004, "abbe_number": null, "onset_of_direct_absorption_at_1_per_μm_eV": 2.35, "onset_above_band_gap_eV": 0.13, "onset_of_direct_absorption_at_10_per_μm_eV": 2.62, "direct_absorption_at_589_nm_per_μm": 0, "efficiency_of_an_ideal_solar_cell_0.5_μm_thick_by_direct_absorption_percent": 14.7}, "structure": {"cell": {"a": 7.209, "c": 20.374}, "sites": [["Li", "6c", 0, 0, 0.3328], ["Zr", "3a", 0, 0, 0], ["I", "18f", 0.0016, 0.3243, 0.0822]], "relaxed_in": "r²SCAN+rVV10", "starting_structure": "a calculated one, made by putting other elements into a structure from the Materials Project or the Crystallography Open Database and relaxing it with the learned potential PET-OMat"}, "ground_state": {"method": "r²SCAN+rVV10", "program": "dft", "energy_above_hull_meV_per_atom": 0, "magnetic_order": "none"}, "notes_on_the_results": {"notes": ["Every transition is moved up by 0.56 eV, which without the coupling would make the least direct gap 2.63 eV, as in HSE06. The coupling narrows r²SCAN's least direct gap by 0.34 eV, to 1.73 eV, which the shift makes 2.29 eV. It narrows r²SCAN's band gap by 0.34 eV, and the same change turns the 2.56 eV in HSE06 into 2.23 eV.", "Some polarisation reaches 1 per μm at 2.30 eV, and at 2.39 eV all of them do, a spread of 0.09 eV. By axis, it is first reached at 2.39 eV across c and 2.30 eV along c.", "Up to 9 eV, the mean ε₂, smoothed by 0.1 eV, has peaks of 4.6 at 3.0 eV, 3.0 at 5.3 eV and 6.8 at 7.6 eV.", "The mean index rises by 0.4830 from 656 to 486 nm, for an Abbe number of 3.2, which doesn't count, since the crystal absorbs at or near those wavelengths.", "Sunlight (AM1.5G) offers 10.2 mA/cm² above the band gap of 2.23 eV, of which a film 500 nm thick on a mirror, with no reflection at its front, absorbs 8.3 by direct transitions. With only the radiative loss of a perfect absorber with that gap, a film's efficiency would be 14.7%.", "Without the coupling, by the same functional and shift, absorption would reach 1 per μm at 2.65 eV, which is 0.09 eV above its band gap of 2.56 eV; the index at 589 nm would be 2.49; a film's efficiency would be 9.3%."]}, "run_times": {"this_property": ["r²SCAN single point, 2 runs (9 atoms): 14 s (50 k-points) and 15 s (5×5×5 k-mesh) on 4 vCPUs (Intel Xeon).", "r²SCAN single point with band energies, 2 runs (9 atoms, 50 k-points): 19 s (bands at 37 k-points) and 19 s (bands at 26 k-points) on 4 vCPUs (Intel Xeon).", "HSE06 single point with band energies (9 atoms, 50 k-points, bands at 2 k-points): 29 s on 16 vCPUs (AMD EPYC).", "r²SCAN+SOC single point with band energies (9 atoms, 50 k-points, with a search for the band edges over many further k-points): 10 s on 16 vCPUs (Intel Xeon).", "r²SCAN+SOC single point with independent-particle optics (9 atoms, 4×4×4 k-mesh, 12×12×12 k-mesh for the optics, 236 bands): 2.9 min on 16 vCPUs (AMD EPYC).", "r²SCAN single point with independent-particle optics (9 atoms, 4×4×4 k-mesh, 12×12×12 k-mesh for the optics, 118 bands): 73 s on 16 vCPUs (Intel Xeon).", "r²SCAN single point with independent-particle optics (9 atoms, 4×4×4 k-mesh, 118 bands, k·p interpolation between the k-points): 60 s on 4 vCPUs (Intel Xeon).", "Together these used 85 vCPU-minutes."]}}